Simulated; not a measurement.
{"formula": "Hf3Co2RhGa3", "space_group": "P-62m", "property": "electric field gradients and quadrupole couplings", "method": {"name": "r²SCAN", "program": "dft", "known_error": "In our tests on 74 crystals, none a known magnet or with a U, 83 quadrupole couplings lay typically 10% from the measured ones, but small ones can be far off, and in four salts with nearly degenerate d orbitals Fe's Mössbauer splittings were mostly 1.6 to 3 times too large."}, "notes": ["The gradients are for atoms at rest. Vzz is the tensor's principal value of largest size. A coupling is the size of eQVzz/h, for the isotope's tabulated quadrupole moment Q (Stone, IAEA, INDC(NDS)-0833, 2021).", "Spin–orbit coupling is left out, which can move the gradients at and beside Hf. In our tests it moved some heavy elements' by next to nothing, and Bi's in Bi₂Se₃ by over half.", "The gradients are those of the magnetic state, whose order, uneven filling of the orbitals or slight distortion can give a site a gradient or an asymmetry that the structure's symmetry forbids. Where it makes a site's atoms differ, the largest is given. An NQR line leaves out the hyperfine field of that order, which would split it.", "The remaining notes are on the crystal's structure and ground state.", "r²SCAN puts the magnetic metals Cr, Fe and Co too low in energy beside many of their compounds, so one that has been made can seem unstable, most of all where that element is among its competing phases.", "r²SCAN can give a metal moments that are too large, or that the real one lacks, and can choose the wrong order."], "caution": "Some of these results are doubtful; see the notes after them.", "structure": {"cell": {"a": 7.038, "c": 3.276}, "sites": [["Hf", "3f", 0.3992, 0, 0], ["Co", "2d", "1/3", "2/3", 0.5], ["Rh", "1a", 0, 0, 0], ["Ga", "3g", 0.722, 0, 0.5]], "relaxed_in": "r²SCAN", "starting_structure": "a calculated one from the Open Quantum Materials Database"}, "values": {"sites": {"Hf": {"Vzz_1e21_V_per_m2": 8.9, "asymmetry": 0.19, "isotope": "177Hf", "quadrupole_coupling_size_MHz": 725, "highest_NQR_line_MHz": 155}, "Co": {"Vzz_1e21_V_per_m2": 8.26, "asymmetry": 0.0, "isotope": "59Co", "quadrupole_coupling_size_MHz": 83.9, "highest_NQR_line_MHz": 18.0}, "Rh": {"Vzz_1e21_V_per_m2": 10.9, "asymmetry": 0.0}, "Ga": {"Vzz_1e21_V_per_m2": 4.94, "asymmetry": 0.25, "Vzz_axis": "along c", "isotope": "69Ga", "quadrupole_coupling_size_MHz": 20.4, "highest_NQR_line_MHz": 10.3}}}, "ground_state": {"method": "r²SCAN", "program": "dft", "energy_above_hull_meV_per_atom": 5, "magnetic_order": "antiferromagnetic"}, "notes_on_the_results": {"notes": ["By Löwdin's projections, Ga's p orbital along the axis of Vzz holds 0.78 electrons, and the two across it 0.88 each on average. These counts move charge from anions to cations, so they compare only between sites with like neighbours, and to about 0.03 electron. In our tests an imbalance of under 0.2 electron followed the gradient poorly.", "At Hf, Co and Rh, a coarser mesh of k-points may change the gradient by up to a quarter, or by 0.04 × 10²¹ V/m² where it is small."]}, "run_times": {"this_property": ["r²SCAN single point with electric field gradients, 2 runs (9 atoms, spin-polarised): 2.1 min (1,539 k-points) and 4.7 min (3,600 k-points) on 16 vCPUs (AMD EPYC).", "r²SCAN single point (9 atoms, 735 k-points, spin-polarised): 69 s on 16 vCPUs (AMD EPYC).", "Together these used 2.1 vCPU-hours."]}}